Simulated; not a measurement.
{"formula": "Mn(BH4)2", "space_group": "I4_1/acd", "property": "electric field gradients and quadrupole couplings", "method": {"name": "r²SCAN", "program": "dft", "known_error": "In our tests on 74 crystals, none a known magnet or with a U, 83 quadrupole couplings lay typically 10% from the measured ones, but small ones can be far off, and in four salts with nearly degenerate d orbitals Fe's Mössbauer splittings were mostly 1.6 to 3 times too large."}, "notes": ["The gradients are for atoms at rest. Vzz is the tensor's principal value of largest size. A coupling is the size of eQVzz/h, for the isotope's tabulated quadrupole moment Q (Stone, IAEA, INDC(NDS)-0833, 2021). A site's number counts its element's sites in the structure's order.", "The gradients are those of the magnetic state, whose order, uneven filling of the orbitals or slight distortion can give a site a gradient or an asymmetry that the structure's symmetry forbids. Where it makes a site's atoms differ, the largest is given. An NQR line leaves out the hyperfine field of that order, which would split it.", "Our tests had no ²H.", "The remaining notes are on the crystal's structure and ground state.", "r²SCAN can choose the wrong magnetic order, or give one to a crystal that really has none."], "caution": "The crystal's structure or ground state is in some doubt; see the notes after the results.", "structure": {"origin_choice": 2, "cell": {"a": 7.684, "c": 12.105}, "sites": [["Mn", "8a", 0, 0.25, 0.375], ["B", "16e", 0.0213, 0, 0.25], ["H", "32g", 0.0742, 0.0071, 0.831], ["H", "32g", 0.115, 0.1271, 0.2377]], "relaxed_in": "r²SCAN", "starting_structure": "a calculated one from the Materials Cloud three-dimensional crystals database, as copied in the data set Massive Atomic Diversity"}, "values": {"sites": {"Mn": {"Vzz_1e21_V_per_m2": -0.173, "asymmetry": 0.0, "isotope": "55Mn", "quadrupole_coupling_size_MHz": 1.38, "highest_NQR_line_MHz": 0.414}, "B": {"Vzz_1e21_V_per_m2": 0.41, "asymmetry": 0.06, "Vzz_axis": "at 51° to the line to its nearest atom, an H", "isotope": "11B", "quadrupole_coupling_size_MHz": 0.398, "highest_NQR_line_MHz": 0.199}, "H1": {"Vzz_1e21_V_per_m2": 1.69, "asymmetry": 0.24, "isotope": "2H", "quadrupole_coupling_size_MHz": 0.117, "highest_NQR_line_MHz": 0.094}, "H2": {"Vzz_1e21_V_per_m2": 1.74, "asymmetry": 0.19, "isotope": "2H", "quadrupole_coupling_size_MHz": 0.12, "highest_NQR_line_MHz": 0.096}}}, "ground_state": {"method": "r²SCAN", "program": "dft", "energy_above_hull_meV_per_atom": 0, "magnetic_order": "antiferromagnetic"}, "notes_on_the_results": {"notes": ["Among the atoms of B, Vzz lies along 4 different directions.", "By Löwdin's projections, B's p orbital along the axis of Vzz holds 0.98 electrons, and the two across it 0.93 each on average. These counts move charge from anions to cations, so they compare only between sites with like neighbours, and to about 0.03 electron. In our tests an imbalance of under 0.2 electron followed the gradient poorly.", "The remaining notes are on the crystal's structure and ground state.", "Without a U, the gap in r²SCAN of a compound with moments on an open d shell can be several times too narrow."]}, "run_times": {"this_property": ["r²SCAN single point with electric field gradients (44 atoms, 5×5×5 k-mesh, spin-polarised): 17 s on 16 vCPUs (AMD EPYC).", "r²SCAN single point (44 atoms, 5×5×5 k-mesh, spin-polarised): 20 s on 16 vCPUs (AMD EPYC).", "Together these used 9.9 vCPU-minutes."]}}